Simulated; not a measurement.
{"formula": "V2O(PO4)", "space_group": "I4_1/amd", "property": "band gap", "method": {"name": "HSE06, without phonons or spin–orbit coupling", "program": "dft"}, "notes": ["HSE06 exaggerates a metal's splitting of the spins, and can make a half-metal of one that really has no such gap, or no moments.", "The calculation keeps the crystal's symmetry, so it could miss a gap that needs orbitals or charges to order, or atoms to pair.", "The remaining notes are on the crystal's structure and ground state.", "r²SCAN+U can choose the wrong magnetic order, or give one to a crystal that really has none."], "caution": "Some of these results are doubtful; see the notes after them.", "structure": {"origin_choice": 2, "cell": {"a": 5.402, "c": 12.373}, "sites": [["V", "8c", 0, 0, 0], ["P", "4b", 0, 0.25, 0.375], ["O", "4a", 0, 0.75, 0.125], ["O", "16h", 0, 0.0118, 0.3076]], "relaxed_in": "r²SCAN+U (U = 1 eV on V)", "starting_structure": "a calculated one from the Materials Project"}, "values": {"band_gap_eV": 0.0, "gap_of_one_spin_eV": 5.11, "sizes_of_the_largest_moments_within_atomic_spheres_μB": {"V": 1.92}}, "measured": ["Measured on V2PO5 (C2/c): band gap 0.48 eV (thermal activation of resistivity).", "Measured on V2PO5 (C2/c): ordered moment 1.4 μB (single crystal, for V, 4 K, single-crystal neutron diffraction).", "Measured on V2PO5 (C2/c): ordered moment 1.2 μB (single crystal, for V, 4 K, single-crystal neutron diffraction)."], "ground_state": {"method": "r²SCAN+U", "program": "dft", "energy_above_hull_meV_per_atom": 0, "band_gap_eV": 0.0, "magnetic_order": "ferromagnetic"}, "notes_on_the_results": {"notes": ["The bands touch, cross or nearly do, so any gap is under 0.05 eV.", "The band edges aren't followed once the gap has closed, so how far the bands overlap or have crossed is unknown.", "It is a half-metal in HSE06: the minority spin has a gap of 5.11 eV, with the Fermi level about 4.2 eV above the gap's lower edge.", "In r²SCAN+U it is a half-metal too.", "The remaining notes are on the crystal's structure and ground state.", "The crystal comes out as a metal with its U, which suits insulators: a U favours moments, and an order of charges or orbitals that would open a gap can be missed."], "on_the_method": {"known_error": "In our tests HSE06 and r²SCAN disagreed on which magnets are half-metals, as on Co₂MnSi and Co₂FeSi, and we have no test of one spin's gap against measurement."}}, "run_times": {"this_property": ["HSE06 single point with band energies, 2 runs (16 atoms, 75 k-points, bands at 6 k-points, spin-polarised): 3.5 to 4.2 min each on 16 vCPUs (AMD EPYC).", "PBEsol+U single point, 2 runs (16 atoms, 16 k-points, spin-polarised): 6 to 8 s each on 4 vCPUs (AMD EPYC).", "PBEsol+U search for the lowest filling of the orbitals (16 atoms, 16 k-points, spin-polarised, light settings): 63 s on 4 vCPUs (AMD EPYC).", "Together these used 2.2 vCPU-hours."]}}